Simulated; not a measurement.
{"formula": "Nb3Cr3C", "space_group": "Fd-3m", "property": "phonon-limited electrical resistivity", "method": {"name": "An attempt at harmonic phonons and their coupling to the electrons by linear response in r²SCAN, without spin–orbit coupling, and then at the Boltzmann equation, whose result our own script scales to the converged plasma energy", "program": "dft"}, "notes": ["The DFT code relaxed the crystal again in r²SCAN, where its volume is the same. Linear response gave its harmonic phonons and their coupling to the electrons, on a mesh that stands for a supercell 11 Å wide. The electrons' smearing of 0.4 eV, with which the phonons were calculated, can hide a weak charge-density wave. For the sums over the Fermi surface, the phonons and their coupling were interpolated onto a much denser mesh.", "The remaining notes are on the crystal's structure and ground state.", "r²SCAN puts the magnetic metals Cr, Fe and Co too low in energy beside many of their compounds, so one that has been made can seem unstable, most of all where that element is among its competing phases."], "caution": "Some of these results are doubtful; see the notes after them.", "values": {"resistivity_300K_microohm_cm": null}, "structure": {"origin_choice": 2, "cell": {"a": 11.498}, "sites": [["Nb", "48f", 0.4326, 0.125, 0.125], ["Cr", "16c", 0, 0, 0], ["Cr", "32e", 0.2034, 0.2034, 0.2034], ["C", "16d", 0.5, 0.5, 0.5]], "relaxed_in": "r²SCAN", "starting_structure": "a calculated one from the Materials Project"}, "ground_state": {"method": "r²SCAN", "program": "dft", "energy_above_hull_meV_per_atom": 139, "magnetic_order": "none"}, "notes_on_the_results": {"notes": ["No value is given. It is a semimetal or a poor metal, with a plasma energy of 1.0 eV in r²SCAN, whose few carriers depend too much on the functional and the mesh.", "The run's numbers follow all the same. They may be far off.", "By the Boltzmann equation, phonons give a perfect crystal 94.2 μΩ cm at 300 K.", "Carriers, in r²SCAN: a plasma energy of 1.04 eV, 0.11 states per eV per atom at the Fermi level, and a root mean square speed of 0.23 × 10⁶ m/s. The density of states is averaged over much less than 0.1 eV, and a mean over that range differs from it.", "Scattering: λ = 0.09, and λ_tr = 0.09 with each collision counted by how much it turns the current. Half of λ_tr comes from phonons under 21.2 meV. The lifetime, by Drude's formula, is 48.1 fs.", "In μΩ cm, the resistivity is 1207 λ_tr over the square of the plasma energy in eV, times 0.91 for how fully 300 K excites the phonons, and times 1.03 for the rest: the current favours the states that scatter least, and the bands change within kT of the Fermi level. With only the temperature and the phonons' excitation changed, as in Ziman's formula, it rises by 0.391% per K at 300 K, and falls to 10.5 μΩ cm at 77 K, where that formula errs high. Half of the resistivity at 77 K comes from phonons under 19.2 meV.", "The mean free path, weighted by the current, is 13.1 nm. A square wire 8 nm wide along an edge of the cubic cell would have 193 μΩ cm, if its walls scatter every electron diffusely. Wires in other directions may differ: in our two tests on cubic metals, they gave up to 7% more in NiAl, and about twice as much in ReO₃.", "By Drude's formula, the resistivity is scaled from the plasma energy on the Fermi surface's mesh to the converged one. The mean free path isn't scaled, and its change with the mesh isn't given. With an eighth of the points on the mesh for the Fermi surface, the resistivity comes out 4% lower, and the wire's differs by 1%. The full mesh's density of states is within 3% of the converged one. The phonons' own mesh wasn't refined. At q = (0.5, 0.5, 0.5) in the reciprocal axes of the cell that is given, where a distortion would double the primitive cell, the phonons are merely interpolated, so an instability there could be missed."], "on_the_method": {"known_error": "In our tests it gave 0.35 to 1.6 times the measured resistivities of 37 compounds, and typically 0.85 times. Those runs had passed the checks that this one failed."}}, "run_times": {"this_property": ["r²SCAN single point, 2 runs (28 atoms): 10 s (3×3×3 k-mesh) and 40 s (6×6×6 k-mesh) on 4 vCPUs (AMD EPYC).", "r²SCAN relaxation (28 atoms, 5×5×5 k-mesh, 2 steps): 10 s on 16 vCPUs (AMD EPYC).", "r²SCAN DFPT electron–phonon coupling with its ground state, Boltzmann resistivity and Eliashberg equations (28 atoms, 108 k-points, 4-point q-mesh, 2,048-point fine k- and q-mesh): 2.2 h on 60 vCPUs (Intel Xeon).", "Together these used 134 vCPU-hours."]}}